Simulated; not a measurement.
{"formula": "Ca2Ir2Zn3", "space_group": "C2/m", "property": "Bader charges", "method": {"name": "r²SCAN, with Bader's analysis of the density", "program": "our DFT code", "known_error": "In our tests on over 100 crystals, our DFT code's and VASP's mean charges of an element differed by 0.01 e in the median, and by about 0.3 e at most, in perchlorates, where our DFT code's match a calculation with all the electrons."}, "notes": ["Sites are numbered by element in the order of the structure's list, and are given only where an element's atoms differ by 0.05 e or more.", "A Bader charge is not an oxidation state: in a salt it's usually smaller, and in an alloy it also counts how the atoms share the space.", "Our own script averages the atoms' charges, and gives any maximum of the density on a bond between two like atoms of a non-metal or metalloid to those atoms.", "Electrons between the atoms, as in an electride, count as an atom's unless the density has a maximum there.", "The values leave out spin–orbit coupling."], "structure": {"cell": {"a": 10.32, "b": 4.189, "c": 7.008, "beta": 116.66}, "sites": [["Ca", "4i", 0.3564, 0, 0.2259], ["Ir", "4i", 0.3714, 0, 0.8035], ["Zn", "2a", 0, 0, 0], ["Zn", "4i", 0.1566, 0, 0.4309]], "relaxed_in": "r²SCAN", "starting_structure": "a calculated one from the Open Quantum Materials Database"}, "values": {"mean_charges_e": {"Ca": 1.36, "Ir": -1.47, "Zn": 0.07}, "charges_of_unlike_sites_e": {"Zn1": 0.17, "Zn2": 0.02}, "mean_basin_volumes_Å3": {"Ca": 14.3, "Ir": 27.3, "Zn": 17.4}}, "ground_state": {"method": "r²SCAN", "program": "our DFT code", "energy_above_hull_meV_per_atom": 46, "magnetic_order": "none"}, "run_times": {"this_property": ["Our DFT code, r²SCAN single point with Bader charges (7 atoms, 672 k-points): 11 s on 16 vCPUs (AMD EPYC)."]}}